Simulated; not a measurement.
{"formula": "Ca4Pd3Ga", "space_group": "Pmm2", "property": "plasma frequency and Fermi velocity", "method": {"name": "r²SCAN", "program": "The DFT code and BoltzTraP2 26.3.1", "known_error": "In our tests on 28 metals, its plasma frequencies missed the measured ones by 13% in the median and were mostly too high, most of all in the magnets Fe and FeSn, at 1.7 and 2.6 times the measured."}, "notes": ["BoltzTraP2 interpolated the bands from 1250 irreducible k-points. The sums over the Fermi surface are at 300 K, without spin–orbit coupling. The plasma frequency is Drude's, unscreened. All electrons are taken to have one mean free path λ, which isn't calculated. Correlations that make electrons heavier are left out."], "structure": {"cell": {"a": 4.06, "b": 4.372, "c": 10.933}, "sites": [["Ca", "1a", 0, 0, 0], ["Ca", "1b", 0, 0.5, 0.3005], ["Ca", "1c", 0.5, 0, 0.5135], ["Ca", "1d", 0.5, 0.5, 0.7805], ["Pd", "1a", 0, 0, 0.7243], ["Pd", "1b", 0, 0.5, 0.5702], ["Pd", "1c", 0.5, 0, 0.2056], ["Ga", "1d", 0.5, 0.5, 0.0899]], "relaxed_in": "r²SCAN", "starting_structure": "a calculated one from the Alexandria database"}, "values": {"plasma_frequency_eV": 3.22, "rms_fermi_velocity_1e5_m_per_s": 5.51, "resistivity_times_mean_free_path_1e-16_ohm_m2": 27.9, "lowest_plasma_frequency_eV": 2.06, "highest_plasma_frequency_eV": 3.89, "resistivity_times_mean_free_path_along_best_axis_1e-16_ohm_m2": 20.6, "resistivity_times_mean_free_path_along_worst_axis_1e-16_ohm_m2": 55.2}, "ground_state": {"method": "r²SCAN", "program": "dft", "energy_above_hull_meV_per_atom": 51, "magnetic_order": "none"}, "notes_on_the_results": {"notes": ["The plasma frequency is 3.89 eV along b, 3.44 along a and 2.06 along c, with a root mean square of 3.22. On their own k-mesh, these sums have 0.32 states per eV and atom at the Fermi level.", "The resistivity times λ is 20.6 × 10⁻¹⁶ Ω m² along b, 24.4 along a and 55.2 along c, with a harmonic mean of 27.9."]}, "run_times": {"this_property": ["r²SCAN single point with band energies (8 atoms, 240 k-points, bands at 82 k-points): 20 s on 4 vCPUs (AMD EPYC).", "r²SCAN single point with band energies, 6 runs (8 atoms, 240 k-points): from 19 s to 30 s (both of those: bands at 320 k-points) on 16 vCPUs, summing to 2.4 min.", "BoltzTraP2, band interpolation and Boltzmann transport, 4 runs (8 atoms, 4 bands): from 4 s (82 irreducible k-points) to 13 s (1,250 irreducible k-points) on 4 vCPUs, summing to 28 s.", "Together these used 42 vCPU-minutes."]}}